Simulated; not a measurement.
{"formula": "TbCd3", "space_group": "Cmcm", "property": "plasma frequency and Fermi velocity", "method": {"name": "r²SCAN", "program": "Our DFT code and BoltzTraP2 26.3.1", "known_error": "In our tests on 28 metals, its plasma frequencies missed the measured ones by 13% in the median and were mostly too high, most of all in the magnets Fe and FeSn, at 1.7 and 2.6 times the measured."}, "notes": ["BoltzTraP2 interpolated the bands from 469 irreducible k-points. The sums over the Fermi surface are at 300 K, without spin–orbit coupling. The plasma frequency is Drude's, unscreened. All electrons are taken to have one mean free path λ, which isn't calculated. Correlations that make electrons heavier are left out.", "The remaining notes are on the crystal's structure and ground state.", "Tb is calculated as trivalent, with its 4f electrons held in the core, so their moment and levels are left out. Its PAW file is pslibrary's, regenerated with an added f projector that was set by agreement with VASP."], "values": {"plasma_frequency_eV": 4.55, "rms_fermi_velocity_1e5_m_per_s": 6.4, "resistivity_times_mean_free_path_1e-16_ohm_m2": 16.2, "lowest_plasma_frequency_eV": 3.88, "highest_plasma_frequency_eV": 5.25, "resistivity_times_mean_free_path_along_best_axis_1e-16_ohm_m2": 11.9, "resistivity_times_mean_free_path_along_worst_axis_1e-16_ohm_m2": 20.9}, "structure": {"cell": {"a": 7.028, "b": 10.953, "c": 4.845}, "sites": [["Tb", "4c", 0, 0.1394, 0.25], ["Cd", "4c", 0, 0.6732, 0.25], ["Cd", "8g", 0.2161, 0.4077, 0.25]], "relaxed_in": "r²SCAN", "starting_structure": "a measured one from the Crystallography Open Database"}, "ground_state": {"method": "r²SCAN", "program": "our DFT code", "energy_above_hull_meV_per_atom": 0, "magnetic_order_without_4f_moments": "none"}, "notes_on_the_results": {"notes": ["The plasma frequency is 5.25 eV along c, 4.39 along b and 3.88 along a, with a root mean square of 4.55. On their own k-mesh, these sums have 0.45 states per eV and atom at the Fermi level.", "The resistivity times λ is 11.9 × 10⁻¹⁶ Ω m² along c, 18.8 along b and 20.9 along a, with a harmonic mean of 16.2."]}, "run_times": {"this_property": ["Our DFT code, r²SCAN single point with band energies (8 atoms, 252 k-points, bands at 80 k-points): 26 s on 4 vCPUs (AMD EPYC).", "Our DFT code, r²SCAN single point with band energies, 4 runs (8 atoms, 252 k-points): from 13 s (bands at 195 k-points) to 22 s (bands at 320 k-points) on 16 vCPUs (AMD EPYC), summing to 67 s.", "BoltzTraP2, band interpolation and Boltzmann transport, 3 runs (8 atoms): from 6 s (5 bands, 80 irreducible k-points) to 12 s (6 bands, 469 irreducible k-points) on 4 vCPUs (AMD EPYC), summing to 28 s.", "Together these used 21 vCPU-minutes."]}}